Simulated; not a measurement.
{"formula": "CuSbS3", "space_group": "R-3", "property": "dielectric response", "method": {"name": "r²SCAN perturbation theory for the field, and r²SCAN+rVV10 finite displacements for the vibrations, at 0 K", "program": "dft", "known_error": "In our tests against measurements, in r²SCAN, electronic permittivities over 5, in transition metals' compounds, were typically 16% too high (12 crystals), and static ones under 20 in those compounds were 13% off (10, mostly measured at room temperature)."}, "notes": ["Our six compounds of Cu had electronic permittivities 15 to 38% too high.", "The indices and the reflectance, at normal incidence, hold well below the gap and above the vibrations, and the polarisability is by Clausius and Mossotti's relation. A single permittivity is a mean over directions, and the single index and the reflectance follow from the mean electronic permittivity. The principal indices are listed lowest first, and the birefringence is their spread.", "Tensors have x along a and y in the plane of a and b, and a Born tensor is that of the atom at its site's listed position, with a row for each direction of the field.", "The listed frequencies are harmonic, at Γ and transverse, with each degenerate set given once. Stability away from Γ wasn't calculated.", "The values leave out spin–orbit coupling.", "The remaining notes are on the crystal's structure and ground state.", "r²SCAN+rVV10 puts Cu's and Ag's filled d levels too high, so such a compound's gap is typically 0.6 to 1.1 eV too narrow, and can close."], "caution": "Some of these results are doubtful; see the notes after them.", "values": {"static_permittivity": 15.7, "electronic_permittivity": 11.8, "ionic_permittivity": 3.88, "refractive_index": 3.44, "principal_refractive_indices": [2.597, 3.79, 3.79], "birefringence": 1.193, "reflectance_below_the_gap": 0.302, "electronic_polarisability_Å3_per_formula_unit": 19.3, "static_permittivity_tensor": [[19.8, 0, 0], [0, 19.8, 0], [0, 0, 7.44]], "electronic_permittivity_tensor": [[14.4, 0, 0], [0, 14.4, 0], [0, 0, 6.74]], "born_charges_e": [{"site": "Cu", "mean": -0.03, "tensor": [[-0.32, 0.1, 0], [-0.1, -0.32, 0], [0, 0, 0.53]]}, {"site": "Sb", "mean": 4.19, "tensor": [[5.21, 0.02, 0], [-0.02, 5.21, 0], [0, 0, 2.14]]}, {"site": "S", "mean": -1.38, "tensor": [[-1.95, -0.55, 0.43], [-0.47, -1.31, -0.54], [0.16, -0.08, -0.89]]}], "infrared_active_frequencies_cm-1": [87, 140, 228, 263, 265, 276, 326, 337], "permittivity_that_each_adds": [0.05, 1.45, 0.75, 1.45, 0.0, 0.04, 0.15, 0.0], "other_optical_frequencies_cm-1": [79, 96, 109, 152, 247, 264, 266, 276, 319, 341], "highest_polar_longitudinal_frequency_cm-1": 337}, "structure": {"cell": {"a": 6.282, "c": 18.16}, "sites": [["Cu", "6c", 0, 0, 0.0752], ["Sb", "6c", 0, 0, 0.3345], ["S", "18f", 0.0033, 0.3522, 0.9168]], "relaxed_in": "r²SCAN+rVV10", "starting_structure": "a calculated one from the Alexandria database"}, "ground_state": {"method": "r²SCAN+rVV10", "program": "dft", "energy_above_hull_meV_per_atom": 38, "magnetic_order": "none"}, "notes_on_the_results": {"notes": ["The least direct gap is only 0.33 eV in r²SCAN+rVV10, whose gaps are usually too narrow, so the electronic permittivity and the figures that grow with it may be too large. In our tests r²SCAN's ε∞ was 7% above measurement in GaAs, but 29% in Cu₂O, whose band edge has d states.", "Of the 3.88 that the ions add to the mean permittivity, 1.45 comes from the vibration at 263 cm⁻¹ (kinetic energy 84% S and 16% Sb), 1.45 from that at 140 cm⁻¹ (42% Cu, 38% Sb and 20% S) and 0.75 from that at 228 cm⁻¹ (75% S and 21% Cu). The polar vibrations' mean frequency, weighted by what each adds and taken over inverse squares, is 186 cm⁻¹. That leaves out those under 140 cm⁻¹, which together add only 0.05.", "The lowest optical vibration's kinetic energy is 85% Sb and 15% S, and the highest one's 86% S and 10% Cu.", "With so narrow a gap the electronic permittivity can be far off.", "The structure's symmetry forbids piezoelectricity."]}, "run_times": {"this_property": ["r²SCAN+rVV10 finite-difference Γ-point phonons with their ground state (10 atoms, 200 k-points): 1.8 min on 16 vCPUs (Intel Xeon).", "r²SCAN DFPT permittivity and Born charges with their ground state (10 atoms, 200 k-points, further k-points of its own for the field's response): 9 s on one H100 GPU.", "Together these used 29 vCPU-minutes and 9 s of an H100."]}}